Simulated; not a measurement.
{"formula": "Ba6Au3Ga", "space_group": "P2_1/m", "property": "relaxed structure and formation energy", "method": {"name": "r²SCAN", "program": "dft", "known_error": "On alloys and other crystals with few anions or none in our tests, it missed measured formation enthalpies by 0.05 eV per atom and volumes by 1.5% on average. Its competing phases and elements may have used any of our builds. Put on one zero, their energies agreed within 0.13 meV per atom in nine of ten, but about one magnetic run in fifty ended in another state."}, "notes": ["The values with spin–orbit coupling rest on a further run, with no atom moved and the spins started along c. All the others leave it out.", "The hull is built from a list of measured and predicted phases of these elements, in the same method. Most of those were relaxed by a learned potential and then loosely by DFT, which in a few left the potential's cell as it was.", "In our tests the cohesive energies of 22 transition metals missed by 0.4 eV per atom on average, and a compound carries its elements' errors in proportion.", "The states at the Fermi level are averaged over about 0.1 eV.", "A label such as Ba1 counts that element's sites, in the structure's order.", "The formation energy is relative to bcc Ba, fcc Au and α-Ga.", "Our list of phases has no other structure of this formula, so none was compared."], "caution": "Some of these results are doubtful; see the notes after them.", "values": {"formation_energy_eV_per_atom": -0.544, "energy_above_hull_meV_per_atom": 52, "cohesive_energy_eV_per_atom": 3.08, "band_gap_eV": 0.0, "states_at_fermi_level_per_eV_per_atom": 0.73, "unenhanced_sommerfeld_coefficient_mJ_per_K2_per_mol_of_atoms": 1.73, "density_g_per_cm3": 5.86, "volume_Å3_per_atom": 42.07, "magnetic_order": "antiferromagnetic", "kind_of_order_is_decided_in_this_method": false, "net_moment_μB_per_formula_unit": 0.0, "formation_energy_with_spin_orbit_eV_per_atom": -0.541, "band_gap_with_spin_orbit_eV": 0.0, "states_at_fermi_level_with_spin_orbit_per_eV_per_atom": 0.73, "dimensions_of_bonding": 3, "is_polar": false, "nearest_neighbours_Å": {"Ba–Au": 3.24, "Ba–Ga": 3.52}, "neighbours": {"Ba1": "4 Au (2 at 3.25, 1 at 3.30 and 1 at 3.70 Å) and 3 Ba (2 at 4.18 and 1 at 4.20 Å)", "Ba2": "4 Au (3 at 3.28 and 1 at 3.35 Å)", "Ba3": "2 Au at 3.45 Å, 3 Ga (2 at 3.52 and 1 at 3.80 Å) and 6 Ba (2 at 4.26, 2 at 4.33 and 2 at 4.37 Å)", "Ba4": "3 Au (1 at 3.27 and 2 at 3.32 Å), 2 Ga at 3.57 Å and 1 Ba at 4.01 Å", "Ba5": "3 Au (2 at 3.24 and 1 at 3.37 Å), 1 Ga at 3.69 Å and 5 Ba (1 at 4.20, 2 at 4.26 and 2 at 4.32 Å)", "Ba6": "3 Au (2 at 3.32 and 1 at 3.51 Å), 2 Ga at 3.63 Å and 5 Ba (1 at 4.01, 2 at 4.33 and 2 at 4.39 Å)", "Au1": "6 Ba at 3.28 to 3.35 Å [octahedron, angles 83 to 98°]", "Au2": "6 Ba at 3.24 to 3.32 Å [octahedron, angles 83 to 96°]", "Au3": "7 Ba at 3.25 to 3.70 Å", "Ga": "8 Ba at 3.52 to 3.80 Å"}, "lowest_mixture_of_other_formulas": [{"formula": "Ba3Au2", "space_group": "R-3", "share_of_atoms": 0.571, "formation_energy_eV_per_atom": -0.657, "structure_is_from": "the Materials Project"}, {"formula": "Ba2Au", "space_group": "Fd-3m", "share_of_atoms": 0.214, "formation_energy_eV_per_atom": -0.562, "structure_is_from": "Alexandria"}, {"formula": "Ba8Ga7", "space_group": "P2_13", "share_of_atoms": 0.214, "formation_energy_eV_per_atom": -0.468, "structure_is_from": "the Materials Project"}], "energy_above_that_mixture_meV_per_atom": 52}, "structure": {"cell": {"a": 13.478, "b": 4.726, "c": 13.976, "beta": 109.1}, "sites": [["Ba", "2e", 0.0278, 0.25, 0.388], ["Ba", "2e", 0.1046, 0.25, 0.9414], ["Ba", "2e", 0.3838, 0.25, 0.541], ["Ba", "2e", 0.5758, 0.25, 0.9014], ["Ba", "2e", 0.7008, 0.25, 0.2438], ["Ba", "2e", 0.7615, 0.25, 0.7282], ["Au", "2e", 0.064, 0.25, 0.1654], ["Au", "2e", 0.3415, 0.25, 0.9234], ["Au", "2e", 0.8121, 0.25, 0.4973], ["Ga", "2e", 0.4503, 0.25, 0.2972]], "relaxed_in": "r²SCAN", "before_relaxation": {"source": "a calculated one from the Alexandria database", "space_group": "P2_1/m", "cell": {"a": 12.584, "b": 5.048, "c": 14.079, "beta": 112}, "sites": [["Ba", "2e", 0.0242, 0.25, 0.3864], ["Ba", "2e", 0.0925, 0.25, 0.9257], ["Ba", "2e", 0.3906, 0.25, 0.5668], ["Ba", "2e", 0.6294, 0.25, 0.8947], ["Ba", "2e", 0.6568, 0.25, 0.2028], ["Ba", "2e", 0.7504, 0.25, 0.6909], ["Au", "2e", 0.0957, 0.25, 0.1684], ["Au", "2e", 0.3999, 0.25, 0.9638], ["Au", "2e", 0.8085, 0.25, 0.4742], ["Ga", "2e", 0.4294, 0.25, 0.2931]]}}, "notes_on_the_results": {"notes": ["DFT reaches this structure both by itself and after a learned potential has taken the relaxation's first steps. No distortion of lower symmetry was looked for, except any that an order of spins or orbitals brings, so the crystal may be unstable against one.", "The crystal's relaxation moved far from the starting structure.", "The magnetic order is undecided, since the lowest states are too close to rank with confidence. Only some starts reach its moments, and DFT often gives such a metal moments that the real one lacks, so this one's may not be real."]}, "run_times": {"relaxation_and_ground_state": ["The learned potential PET-MAD, first guess at the structure, which DFT may not use (20 atoms): 10 s on 4 vCPUs (AMD EPYC).", "r²SCAN single point, 23 runs: from 15 s (20 atoms, 48 k-points, light settings) to 6.0 min (40 atoms, 24 k-points, spin-polarised, light settings) on 16 vCPUs, summing to 36 min.", "r²SCAN relaxation, 8 runs: from 13 s (20 atoms, 18 k-points, 5 steps) to 13 min (20 atoms, 48 k-points, spin-polarised, 17 steps) on 16 vCPUs, summing to 31 min.", "r²SCAN single point with band energies (40 atoms, 60 k-points, bands at 116 k-points, spin-polarised): 14 min on 16 vCPUs (Intel Xeon).", "r²SCAN single point with density of states (40 atoms, 12 k-points, 96-point k-mesh for the density of states, spin-polarised): 2.9 min on 16 vCPUs (Intel Xeon).", "r²SCAN+SOC single point with density of states (40 atoms, 12 k-points, 96-point k-mesh for the density of states): 8.9 min on 16 vCPUs (AMD EPYC).", "Together these used 25 vCPU-hours."]}}